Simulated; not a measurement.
{"material": "amorphous SiO₂/largely crystalline HfO₂ with an oxide layer of 50% Ce and 50% Ge", "family": "dipole layers between amorphous silica and largely crystalline hafnia", "design": {"dopant": "Ge", "codopant": "Ce", "share": 50}, "added_cations_1e14_per_cm2": {"Ce": 3.63, "Ge": 3.63}, "method": "Learned potentials made this structure. NEP89 quenched the two films, and PET-MAD relaxed them, and then, with every mass set to 25 u, melted the middle of the stack at 5000 K, held it at 3200 K for 4.5 ps, cooled it to 1400 K in 9 ps and then to 100 K, and relaxed it. r²SCAN at 500 eV (PAW, Γ point, dipole correction) then relaxed it for up to 12 steps, towards 0.12 eV/Å. Atoms tagged 0 stayed where the potentials put them, and those tagged 2 moved as one body. The undoped stacks' and crystalline oxides' values were calculated beforehand in the DFT code, with the same PAW files. A threshold shift is the vacuum step of a blank, which is the same stack with a layer of HfO₂, less this stack's.", "check_against_measurements": "This method missed its check: for six elements, differences between mean shifts were 0.32 V off, where 0.25 was allowed and predicting no change gives 0.44. That supports a large change's direction, and not its size. The other quantities are unchecked. No measured shift was compared for Ce. No measured shift was compared for Ge.", "limits": "There is no silicon channel, gate metal or fixed charge, and the layer was put at the interface by hand. The potentials have no explicit long-range electrostatics. PET-MAD's energies favour large dipoles more than r²SCAN's do, so it probably exaggerates differences between layers. The slab's free faces can set its gap. The melt's height is fixed by an assumed volume for each oxide, which the added thickness mostly repeats.", "note": "This is one small glass. Its step scatters from glass to glass by 0.6 to 1.2 V, depending on the layer, so only the mean of many is a prediction. A state's shares are as the DFT code divides it among the atoms, and another division would give other shares.", "zero_of_the_shifts": "The blank only adds HfO₂ to HfO₂, which should shift nothing, yet its vacuum step lies 0.26 ± 0.05 V from that of the stack with no layer, for an unknown cause. So the zero of these shifts is unsure by about that much, and those from the blank were mostly more negative than the measured ones.", "threshold_shift_of_all_cells_V": {"mean": -0.392, "standard_error": 0.061, "cells": 122, "mean_from_the_stack_with_no_layer": -0.126}, "r2SCAN": {"vacuum_step_hafnia_less_silica_eV": -2.006, "slab_gap_eV": 1.289, "highest_filled_state_shares": {"Si": 0.03, "O": 0.96, "Hf": 0.0, "Ce": 0.01, "Ge": 0.0}, "lowest_empty_state_shares": {"Si": 0.0, "O": 0.03, "Hf": 0.0, "Ce": 0.97, "Ge": 0.0}, "threshold_shift_V": 0.405, "largest_force_left_eV_per_angstrom": 0.077, "dopants": {"Ce": {"effective_coordination_number": 4.37, "oxygen_bond_angstrom": 2.184, "share_of_its_oxygens_on_Si": 0.5, "share_of_its_oxygens_on_Hf": 0.38}, "Ge": {"effective_coordination_number": 4.43, "oxygen_bond_angstrom": 1.794, "share_of_its_oxygens_on_Si": 0.28, "share_of_its_oxygens_on_Hf": 0.67}}, "Si_O_Si_bridges": 41, "oxygens_on_one_Si": 14, "O_O_bonds": 0}, "structure_from_the_learned_potentials": {"cell_angstrom": [10.5, 10.5, 29.0], "elements": "Si Si Si Si O Si O O O O O O O O Si O Si O O O O Si Si O Si O Si Si O Si O Si O O Si O O Si Si O Si O O O Si O Si O O O O O O O O Si O O O Si O O O O O O Si O O O Si O O O O Hf Hf Hf O O Hf O Hf O Hf O O Hf O O Hf Hf O O Hf Hf O O Hf Hf O O O O Hf O O Hf O Hf O O Hf O O O O O O O Hf O O O O Hf Hf O O O O O Hf Hf O O O O O O O O Hf Hf O O O O O O O Ce O O O O Ge Ce O O O Ge O Ce Ge O Ge Ce", "tags": "101101010100101010011001100100000010100100011100110111110010110101011110122222222111122111122121111111221112212121212212111211212211122212122222111111111111111111111111", "positions_angstrom": [[6.362, 8.417, 15.521], [0.029, 0.477, 6.102], [0.068, 1.422, 12.098], [1.851, 0.466, 9.753], [0.359, 4.674, 5.462], [8.325, 2.996, 11.177], [9.82, 3.483, 7.485], [9.468, 0.26, 12.057], [0.684, 6.24, 7.672], [5.901, 6.872, 15.644], [0.181, 1.954, 5.45], [3.672, 9.9, 7.754], [10.13, 7.4, 10.054], [10.15, 7.222, 5.473], [4.52, 3.966, 9.423], [7.643, 7.976, 5.551], [10.336, 6.11, 9.05], [6.54, 6.491, 7.35], [8.519, 3.264, 5.182], [7.386, 8.652, 14.258], [0.642, 8.13, 12.46], [5.299, 6.483, 8.361], [2.772, 0.63, 7.152], [1.982, 4.235, 12.261], [7.277, 7.601, 13.058], [7.267, 3.893, 7.404], [9.726, 9.904, 8.623], [2.014, 5.064, 10.872], [4.418, 3.445, 7.853], [9.18, 8.419, 5.978], [9.658, 9.838, 5.302], [4.358, 3.107, 6.283], [4.987, 6.878, 5.271], [2.139, 1.494, 8.38], [8.69, 5.07, 13.039], [1.559, 10.446, 6.31], [3.267, 7.913, 18.173], [0.732, 6.16, 6.042], [6.57, 6.749, 5.761], [4.945, 7.937, 9.085], [3.713, 6.039, 5.934], [9.44, 8.628, 7.597], [3.912, 6.239, 7.537], [4.986, 3.041, 10.673], [4.406, 9.498, 9.183], [2.423, 6.592, 11.361], [8.556, 4.02, 8.359], [9.779, 0.637, 7.546], [5.705, 10.248, 9.8], [9.853, 5.928, 12.33], [2.232, 6.563, 5.541], [1.363, 1.234, 11.103], [5.504, 5.291, 9.422], [8.413, 8.013, 11.938], [8.216, 3.09, 9.6], [9.939, 7.412, 11.661], [7.074, 5.351, 5.111], [8.817, 5.601, 8.682], [7.587, 6.122, 13.63], [9.993, 3.36, 5.873], [0.614, 5.078, 10.032], [9.854, 2.815, 11.591], [3.708, 4.437, 5.585], [0.66, 9.922, 9.355], [3.584, 1.677, 6.194], [7.762, 4.322, 11.936], [7.146, 3.866, 5.779], [3.041, 4.494, 9.797], [3.142, 10.021, 10.137], [8.46, 10.039, 9.557], [2.134, 7.476, 12.695], [5.812, 2.971, 5.549], [5.606, 3.026, 17.958], [0.71, 6.674, 23.836], [7.714, 6.674, 23.829], [4.213, 0.055, 22.359], [5.962, 2.72, 23.459], [7.713, 0.057, 22.36], [5.963, 4.19, 22.066], [9.465, 6.719, 21.874], [9.462, 2.719, 23.466], [2.523, 2.894, 18.084], [7.753, 9.526, 18.507], [4.182, 2.821, 20.018], [2.473, 1.646, 19.723], [5.964, 6.718, 21.874], [9.464, 4.19, 22.075], [4.109, 4.269, 18.474], [6.357, 2.966, 15.145], [9.45, 8.284, 18.206], [0.619, 9.478, 18.327], [7.713, 5.305, 22.356], [7.709, 3.867, 23.886], [9.649, 5.4, 18.349], [0.713, 5.307, 22.362], [5.761, 4.894, 15.798], [4.045, 8.086, 20.421], [5.67, 8.889, 18.701], [7.431, 2.331, 16.687], [0.755, 3.976, 18.021], [0.673, 2.825, 19.727], [7.183, 9.073, 16.674], [2.46, 1.471, 21.877], [2.462, 9.443, 22.075], [9.474, 1.612, 19.73], [0.724, 5.627, 20.315], [3.862, 4.756, 16.305], [0.711, 0.057, 22.362], [5.965, 1.467, 21.876], [5.845, 7.017, 19.728], [2.459, 6.721, 21.878], [5.53, 5.81, 18.149], [4.213, 5.306, 22.358], [4.374, 0.334, 20.161], [4.214, 6.672, 23.832], [0.765, 3.508, 15.95], [9.462, 9.442, 22.07], [4.214, 3.865, 23.885], [5.452, 0.206, 12.736], [5.964, 9.439, 22.07], [5.992, 1.809, 19.666], [7.676, 7.99, 19.902], [7.721, 5.546, 20.029], [0.712, 1.425, 23.837], [0.575, 1.895, 13.627], [9.542, 6.931, 19.732], [2.463, 2.719, 23.462], [0.688, 0.336, 20.173], [7.711, 9.116, 23.887], [0.71, 9.117, 23.887], [0.877, 8.113, 19.766], [4.106, 5.511, 20.198], [2.403, 6.745, 19.812], [2.462, 7.97, 23.463], [4.213, 9.114, 23.886], [0.713, 3.867, 23.889], [1.314, 8.606, 16.579], [7.713, 1.424, 23.836], [2.625, 10.393, 18.506], [4.212, 1.423, 23.831], [2.463, 4.192, 22.073], [9.462, 1.47, 21.88], [5.963, 7.968, 23.459], [9.462, 7.968, 23.46], [5.833, 7.986, 12.392], [4.825, 4.634, 13.871], [2.266, 6.586, 14.08], [3.587, 2.308, 13.724], [4.87, 9.035, 15.016], [7.692, 2.974, 19.846], [7.721, 0.355, 20.232], [2.683, 4.08, 14.242], [2.153, 5.529, 18.105], [9.269, 2.933, 18.02], [3.124, 8.761, 12.878], [8.932, 1.697, 15.552], [4.013, 9.353, 19.153], [5.402, 2.688, 12.807], [7.501, 4.403, 17.025], [6.801, 0.886, 17.957], [9.533, 0.271, 18.214], [4.755, 9.211, 13.227], [7.327, 1.871, 11.752], [7.322, 10.235, 11.226], [8.178, 4.373, 18.702], [9.248, 4.131, 14.191], [10.107, 2.724, 14.848], [2.86, 7.363, 16.191]]}, "structure_after_r2SCAN": {"cell_angstrom": [10.5, 10.5, 29.0], "elements": "Si Si Si Si O Si O O O O O O O O Si O Si O O O O Si Si O Si O Si Si O Si O Si O O Si O O Si Si O Si O O O Si O Si O O O O O O O O Si O O O Si O O O O O O Si O O O Si O O O O Hf Hf Hf O O Hf O Hf O Hf O O Hf O O Hf Hf O O Hf Hf O O Hf Hf O O O O Hf O O Hf O Hf O O Hf O O O O O O O Hf O O O O Hf Hf O O O O O Hf Hf O O O O O O O O Hf Hf O O O O O O O Ce O O O O Ge Ce O O O Ge O Ce Ge O Ge Ce", "tags": "101101010100101010011001100100000010100100011100110111110010110101011110122222222111122111122121111111221112212121212212111211212211122212122222111111111111111111111111", "positions_angstrom": [[6.123, 8.417, 15.327], [0.029, 0.477, 6.102], [0.02, 1.446, 12.08], [1.84, 0.473, 9.749], [0.359, 4.674, 5.462], [8.246, 2.979, 11.139], [9.82, 3.483, 7.485], [9.436, 0.275, 12.075], [0.684, 6.24, 7.672], [5.626, 6.882, 15.404], [0.181, 1.954, 5.45], [3.672, 9.9, 7.754], [10.087, 7.414, 10.01], [10.15, 7.222, 5.473], [4.49, 3.989, 9.39], [7.643, 7.976, 5.551], [10.321, 6.118, 9.026], [6.54, 6.491, 7.35], [8.519, 3.264, 5.182], [7.198, 8.644, 14.095], [0.473, 8.136, 12.415], [5.299, 6.483, 8.361], [2.772, 0.63, 7.152], [1.902, 4.181, 12.157], [7.074, 7.586, 12.901], [7.267, 3.893, 7.404], [9.726, 9.904, 8.623], [1.956, 5.059, 10.809], [4.418, 3.445, 7.853], [9.18, 8.419, 5.978], [9.658, 9.838, 5.302], [4.358, 3.107, 6.283], [4.987, 6.878, 5.271], [2.139, 1.494, 8.38], [8.514, 5.091, 12.94], [1.559, 10.446, 6.31], [2.982, 7.952, 17.978], [0.732, 6.16, 6.042], [6.57, 6.749, 5.761], [4.926, 7.933, 9.094], [3.713, 6.039, 5.934], [9.44, 8.628, 7.597], [3.912, 6.239, 7.537], [4.915, 3.006, 10.601], [4.393, 9.496, 9.173], [2.302, 6.593, 11.311], [8.556, 4.02, 8.359], [9.779, 0.637, 7.546], [5.697, 10.263, 9.744], [9.7, 5.938, 12.264], [2.232, 6.563, 5.541], [1.324, 1.248, 11.093], [5.5, 5.291, 9.426], [8.252, 7.995, 11.82], [8.198, 3.039, 9.56], [9.792, 7.416, 11.592], [7.074, 5.351, 5.111], [8.817, 5.601, 8.682], [7.366, 6.114, 13.489], [9.993, 3.36, 5.873], [0.552, 5.053, 9.999], [9.77, 2.818, 11.583], [3.708, 4.437, 5.585], [0.666, 9.911, 9.35], [3.584, 1.677, 6.194], [7.649, 4.33, 11.808], [7.146, 3.866, 5.779], [3.02, 4.547, 9.748], [3.143, 10.039, 10.145], [8.479, 10.038, 9.579], [1.96, 7.482, 12.616], [5.812, 2.971, 5.549], [5.322, 3.049, 17.759], [0.391, 6.672, 23.609], [7.394, 6.672, 23.602], [3.894, 0.053, 22.131], [5.643, 2.718, 23.232], [7.393, 0.055, 22.133], [5.643, 4.188, 21.839], [9.146, 6.717, 21.646], [9.142, 2.717, 23.238], [2.202, 2.985, 17.94], [7.455, 9.546, 18.309], [3.889, 2.829, 19.822], [2.173, 1.668, 19.52], [5.644, 6.716, 21.646], [9.144, 4.188, 21.848], [3.832, 4.272, 18.276], [6.146, 2.969, 14.954], [9.152, 8.321, 18.015], [0.31, 9.51, 18.132], [7.394, 5.303, 22.128], [7.389, 3.865, 23.659], [9.284, 5.473, 18.126], [0.394, 5.305, 22.134], [5.5, 4.909, 15.612], [3.731, 8.118, 20.219], [5.374, 8.914, 18.503], [7.187, 2.335, 16.502], [0.433, 4.08, 17.971], [0.369, 2.818, 19.58], [6.941, 9.022, 16.504], [2.14, 1.469, 21.649], [2.142, 9.441, 21.848], [9.164, 1.628, 19.527], [0.442, 5.565, 20.027], [3.592, 4.737, 16.129], [0.391, 0.055, 22.134], [5.645, 1.465, 21.648], [5.534, 7.037, 19.51], [2.14, 6.719, 21.65], [5.225, 5.842, 17.914], [3.893, 5.304, 22.13], [4.067, 0.347, 19.947], [3.895, 6.67, 23.604], [0.508, 3.596, 15.891], [9.142, 9.44, 21.842], [3.894, 3.863, 23.657], [5.291, 0.228, 12.588], [5.644, 9.437, 21.842], [5.688, 1.812, 19.455], [7.371, 7.998, 19.694], [7.373, 5.558, 19.824], [0.393, 1.423, 23.609], [0.498, 1.981, 13.617], [9.22, 6.967, 19.515], [2.143, 2.717, 23.234], [0.372, 0.331, 19.954], [7.392, 9.114, 23.659], [0.39, 9.115, 23.66], [0.561, 8.112, 19.562], [3.792, 5.531, 19.97], [2.111, 6.788, 19.594], [2.142, 7.968, 23.236], [3.894, 9.112, 23.658], [0.393, 3.865, 23.662], [1.008, 8.593, 16.404], [7.393, 1.422, 23.608], [2.318, 10.426, 18.297], [3.892, 1.421, 23.603], [2.143, 4.19, 21.845], [9.143, 1.468, 21.652], [5.644, 7.966, 23.232], [9.142, 7.966, 23.232], [5.64, 8.004, 12.24], [4.584, 4.593, 13.723], [2.04, 6.563, 13.987], [3.44, 2.219, 13.706], [4.704, 9.136, 14.848], [7.371, 2.992, 19.634], [7.407, 0.377, 20.016], [2.463, 3.946, 14.165], [1.851, 5.641, 17.829], [8.993, 2.985, 17.858], [2.939, 8.764, 12.802], [8.715, 1.711, 15.389], [3.715, 9.381, 18.931], [5.238, 2.634, 12.722], [7.213, 4.411, 16.819], [6.498, 0.894, 17.738], [9.231, 0.307, 17.996], [4.572, 9.243, 13.072], [7.248, 1.874, 11.746], [7.276, 10.258, 11.203], [7.846, 4.403, 18.502], [9.042, 4.165, 14.116], [9.91, 2.77, 14.777], [2.471, 7.252, 16.078]]}, "run_times": ["melt and quench of 2 cells with the learned potential PET-MAD, 64 runs (168 atoms): 2,917 to 5,629 s each on 4 vCPUs (AMD EPYC, Intel Xeon).", "r²SCAN relaxation, 128 runs (168 atoms): 474 to 12,619 s each on 16 vCPUs (AMD EPYC, Intel Xeon).", "HSE06 single point, 4 runs (168 atoms): 518 to 1,249 s each on 16 vCPUs (AMD EPYC, Intel Xeon)."]}